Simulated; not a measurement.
{"formula": "Gd2SnS5", "space_group": "Pbam", "property": "lattice thermal conductivity", "of": {"temperature_K": 300}, "method": {"name": "the phonons' Boltzmann equation with three-phonon, four-phonon and isotope scattering but none by spins, and wave-like tunnelling between branches, on forces from r²SCAN", "program": "The DFT code, phono3py 4.13 and FourPhonon 1.3, with our own scripts for the force constants", "known_error": "In our test of r²SCAN near 300 K on 44 crystals that are bonded in three dimensions, it lay typically 13% above single crystals' measured values and 50% above polycrystals', and one in ten was off by a factor of 2. None of those was a metal or a magnet, or held hydrogen."}, "notes": ["The conductivity is a mean over directions, for the perfect lattice as it is at 0 K, whether or not that survives to this temperature.", "The forces are those of the antiferromagnetic state that was calculated, at 0 K. Heat that the spins carry is left out, and so is their scattering of phonons. That scattering would lower the lattice's part, above all where the spins are disordered. In our test at 300 K, MnF₂, MnO and MnTe, and NiO and Fe₂O₃ with a U, came out at 0.7 to 1.4 times their measured conductivities, but Cr₂O₃ at 3.4 times.", "The strongest bonds set the cubic forces' share, which says little of a loosely held atom.", "The carriers' medians are weighted by the heat that each mode carries, and that of the free path needn't be the product of the other two. These medians follow whichever modes still carry the heat, so more scattering can raise them.", "Branches are counted from the lowest at each wavevector.", "The phonons' mesh has 455 wavevectors, and a listed mode's share of the heat is that of all its equivalent wavevectors together. The modes nearest Γ also stand for the longer waves that the mesh misses, so their shares, and those of the lowest frequencies, depend on the mesh.", "Tunnelling between branches is in the conductivity, and is left out of the shares of the heat and of the medians.", "The heat capacity and the diffusivity too are the vibrations' alone.", "Wavevectors q are in the reciprocal axes of the conventional cell.", "The values leave out spin–orbit coupling.", "The remaining notes are on the crystal's structure and ground state.", "r²SCAN can choose the wrong magnetic order, or give one to a crystal that really has none."], "caution": "Some of these results are doubtful; see the notes after them.", "structure": {"cell": {"a": 7.794, "b": 11.368, "c": 3.836}, "sites": [["Gd", "4g", 0.0311, 0.327, 0], ["Sn", "2b", 0, 0, 0.5], ["S", "2d", 0, 0.5, 0.5], ["S", "4g", 0.1701, 0.0939, 0], ["S", "4h", 0.1737, 0.8058, 0.5]], "relaxed_in": "r²SCAN", "starting_structure": "a measured one from the Crystallography Open Database"}, "values": {"conductivity_W_per_m_K": 3.4, "conductivity_by_axis_W_per_m_K": {"a": 2.4, "b": 3.2, "c": 4.5}, "isotopically_pure_conductivity_W_per_m_K": 3.4, "conductivity_in_100_nm_grains_W_per_m_K": 2.4, "conductivity_by_axis_within_one_100_nm_grain_W_per_m_K": {"a": 1.7, "b": 2.2, "c": 3.4}, "frequency_below_which_heat_is_carried_in_100_nm_grains_cm-1": {"50%": 73, "90%": 192}, "percent_of_heat_by_the_lowest_three_branches_in_100_nm_grains": 38, "lattice_thermal_diffusivity_mm2_per_s": 1.9, "isochoric_heat_capacity_MJ_per_m3_K": 1.8, "heat_carriers": {"median_free_path_nm": 22, "median_speed_km_per_s": 2.3, "median_lifetime_ps": 9.6, "percent_of_heat_capacity_that_carries_half_the_heat": 1.3}, "frequency_below_which_heat_is_carried_cm-1": {"50%": 56, "90%": 146}, "percent_of_heat_by_frequency_cm-1": {"0 to 25": 15, "25 to 50": 31, "50 to 75": 17, "75 to 100": 12, "100 to 125": 10, "125 to 150": 5, "150 to 175": 1, "175 to 200": 1, "200 to 225": 1, "225 to 250": 1, "over 250": 4}, "percent_of_heat_by_branch": {"1": 17, "2": 17, "3": 18, "4": 5, "5": 5, "6": 3, "7 to 48": 36}, "modes_that_carry_the_most_heat": [{"branch": 3, "at": "q = (0, 0, 1/13)", "equivalent_wavevectors": 2, "frequency_cm-1": 35, "speed_km_per_s": 5.1, "lifetime_ps": 54, "percent_of_heat": 4.9}, {"branch": 3, "at": "q = (0, 1/5, 0)", "equivalent_wavevectors": 2, "frequency_cm-1": 29, "speed_km_per_s": 4.5, "lifetime_ps": 55, "percent_of_heat": 3.2}, {"branch": 1, "at": "q = (1/7, 1/5, 1/13)", "equivalent_wavevectors": 8, "frequency_cm-1": 28, "speed_km_per_s": 2.5, "lifetime_ps": 31, "percent_of_heat": 1.9}, {"branch": 2, "at": "q = (0, 1/5, 1/13)", "equivalent_wavevectors": 4, "frequency_cm-1": 24, "speed_km_per_s": 2.5, "lifetime_ps": 53, "percent_of_heat": 1.8}, {"branch": 2, "at": "q = (0, 1/5, 0)", "equivalent_wavevectors": 2, "frequency_cm-1": 19, "speed_km_per_s": 3.1, "lifetime_ps": 64, "percent_of_heat": 1.8}, {"branch": 3, "at": "q = (1/7, 0, 0)", "equivalent_wavevectors": 2, "frequency_cm-1": 27, "speed_km_per_s": 4.4, "lifetime_ps": 28, "percent_of_heat": 1.6}, {"branch": 1, "at": "q = (1/7, 0, 0)", "equivalent_wavevectors": 2, "frequency_cm-1": 16, "speed_km_per_s": 2.5, "lifetime_ps": 85, "percent_of_heat": 1.6}, {"branch": 3, "at": "q = (1/7, 0, 1/13)", "equivalent_wavevectors": 4, "frequency_cm-1": 44, "speed_km_per_s": 4.5, "lifetime_ps": 13, "percent_of_heat": 1.5}], "heat_capacity_weighted_anharmonic_linewidth_percent_of_frequency": 1.9, "cubic_forces_at_classical_thermal_displacements_percent_of_harmonic": 17, "four_phonon_percent_of_heat_carrying_phonons_scattering": 5, "tunnelling_percent_of_conductivity": 6}, "ground_state": {"method": "r²SCAN", "program": "dft", "energy_above_hull_meV_per_atom": 2, "magnetic_order": "antiferromagnetic"}, "notes_on_the_results": {"notes": ["The force constants were fitted to the forces in 86 randomly displaced supercells, without the long-range forces of Born charges, which couldn't be calculated.", "The conductivity would be 5% higher without four-phonon scattering, and unchanged in the relaxation-time approximation.", "Our own correction for the longest sound waves, which phono3py's mesh samples poorly, gives 12% of the conductivity.", "The grains' walls are taken to scatter every phonon. The conductivity in grains includes 0.21 W/(m K) of tunnelling, which was calculated again with the walls' scattering added to the modes' widths. The values by axis within one grain include tunnelling.", "Tunnelling isn't calculated again for the mean values without four-phonon scattering and with one isotope of each element, but is held at 0.21 W/(m K).", "By the fitted force constants, the lowest optical mode at Γ is 56 cm⁻¹, moving the atoms mostly along a, with 91% of its kinetic energy on Gd; and the lowest mode of the waves that double the cell, at q = (0, 1/2, 0), is 34 cm⁻¹, moving the atoms mostly along a, with 65% of its kinetic energy on Gd, 19% on S and 16% on Sn. Under 40 cm⁻¹ the fit can be off by tens of cm⁻¹, and can hide a weak instability. A mode can be low because its atoms are heavy, so these shares needn't show which atom is held most loosely.", "A separate calculation of its harmonic spectrum, by frozen waves, found no imaginary mode at its own wavevectors.", "The remaining notes are on the crystal's structure and ground state.", "In r²SCAN, a gap as narrow as this crystal's is often half the real one, or less."]}, "run_times": {"this_property": ["Drawing of randomly displaced supercells: 1 s on 4 vCPUs (AMD EPYC).", "r²SCAN single point, 90 runs (spin-polarised): from 45 s (48 atoms, 18 k-points) to 4.3 min (80 atoms, 18 k-points) on 16 vCPUs, summing to 2.6 h.", "PBEsol single point, 2 runs (16 atoms, spin-polarised): 16 s (24 k-points) and 52 s (128 k-points) on 4 vCPUs (AMD EPYC).", "PBEsol single point (16 atoms, 270 k-points, spin-polarised): 27 s on 16 vCPUs (AMD EPYC).", "PBEsol relaxation (16 atoms, 60 k-points, spin-polarised, 6 steps): 19 s on 16 vCPUs (AMD EPYC).", "PBEsol single point with band energies, 3 runs (16 atoms, 270 k-points, spin-polarised): from 24 s (bands at 7 k-points) to 96 s (bands at 121 k-points) on 16 vCPUs (AMD EPYC), summing to 2.5 min.", "phono3py and FourPhonon, phonon Boltzmann transport with three-phonon scattering and randomly sampled four-phonon processes, after a fit of force constants to given forces (16 atoms, 455 three-phonon q-points): 5.1 min on 16 vCPUs (AMD EPYC).", "Together these used 43 vCPU-hours."]}}